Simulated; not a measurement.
{"material": "amorphous Ge₂₄Sb₂₄Si₂₁Te₃₁", "family": "selector and phase-change alloys", "design": {"base": "Ge", "second": "Sb", "second_percent": 24, "third": "Te", "third_percent": 31, "fourth": "Si", "fourth_percent": 21}, "nominal_atomic_percent": {"Ge": 24.0, "Sb": 24.0, "Si": 21.0, "Te": 31.0}, "method": "One cell of this glass, which learned potentials quenched from the melt and DFT then relaxed. One cell's values scatter about the glass's. The melts were cooled under a load, which was chosen to bring six trial glasses near their measured densities. So fast a quench leaves more disorder than a real glass has, and the composition may really crystallise or unmix. VASP then calculated the cells in r²SCAN+rVV10 at one k-point, without spin. A cell counts as relaxed if no force is over 0.15 eV/Å. A learned potential proposes how the ions follow a strain or a field, and directions in which it slides are pinned. That can leave one cell's modulus a fifth too high. The moduli are Voigt's averages, an upper bound. Neighbours are counted within 0.4 Å of the sum of their covalent radii but not across four-membered rings, and their means are over the atoms. The mean bond length averages each kind of bond's median. The formation energy is from the elements' crystals and molecules, whose runs had their own cutoff and k-meshes, with no correction. The electrons' responses are plain r²SCAN's. The spectrum is of independent electrons on a finer mesh, with the empty bands raised by HSE06's shift. Tauc's line is fitted where α is 100,000 to 400,000 per cm. The index is at 1550 nm, from that spectrum alone. The index leaves out the defects' absorption, below the Tauc gap or under 0.25 eV in r²SCAN. A nearly gapless cell's index can be a fifth from the others'.", "check_against_measurements": {"summary": "Against measurements on chalcogenide films and glasses, this method's mean error, and its root-mean-square error in a change, were: density 3% low and 4% (32 cases, and 1 with no value); Young's modulus 14% low and 20% (32 cases); index 7% high and 11% (18 cases); dielectric constant κ 4% high and 24% (8 cases, and 2 with no value); Tauc gap 22% low and 29% (27 cases). Over amorphous materials of all sorts, they were 1% high and 2% for 50 bond lengths, and 1% high and 13% for 53 coordination numbers. Between like materials the Tauc gap did no better than predicting no change. There were too few cases to judge dielectric constant κ. No formation energy or thermal conductivity was compared.", "properties": {"density": {"bar": "met", "least_change_taken_as_resolved": "10%"}, "Young's modulus": {"bar": "missed, with an error in a change of 20%, against a bar of 13% and 44% for predicting no change", "least_change_taken_as_resolved": "22%"}, "refractive index": {"bar": "missed, with an error in a change of 11%, against a bar of 3.5% and 22% for predicting no change", "least_change_taken_as_resolved": "13%"}, "mean bond length": {"bar": "missed, with an error in a change of 2.7% among films, against a bar of 2% and 22% for predicting no change", "least_change_taken_as_resolved": "4%"}, "mean coordination number": {"bar": "missed, with an error in a change of 13% (15% among films), against a bar of 10% and 69% for predicting no change", "least_change_taken_as_resolved": "17%"}}, "failed": {"Tauc gap, between like materials": "an error in a change of 29%, against a bar of 9% and 24% for predicting no change"}}, "atoms_in_the_cell": {"Ge": 24, "Sb": 24, "Si": 21, "Te": 31}, "density_g_per_cm3": 5.142, "youngs_modulus_gpa": 33.251, "mean_coordination": 3.14, "mean_bond_length_angstrom": 2.619, "formation_energy_ev_per_atom": 0.099, "bulk_modulus_gpa": 24.066, "shear_modulus_gpa": 13.094, "failures": [], "structure_from_the_learned_potential": {"cubic_cell_side_angstrom": 14.393, "positions_angstrom": {"Ge": [[10.901, 12.858, 12.282], [5.482, 11.335, 8.9], [0.523, 11.622, 3.267], [5.678, 0.022, 11.431], [3.471, 6.926, 1.465], [0.473, 12.941, 12.429], [10.936, 9.151, 13.536], [12.812, 12.689, 13.794], [4.079, 9.29, 1.987], [7.197, 12.938, 12.7], [8.642, 0.886, 4.665], [1.467, 9.693, 13.746], [0.098, 14.314, 8.097], [6.234, 3.573, 3.042], [10.209, 10.614, 11.759], [5.796, 10.731, 6.533], [7.394, 1.446, 6.638], [5.208, 10.222, 14.342], [9.642, 1.049, 9.59], [8.936, 12.178, 7.987], [3.956, 0.159, 7.608], [7.482, 7.607, 4.6], [12.284, 0.375, 0.57], [12.413, 6.284, 8.432]], "Sb": [[4.746, 3.661, 5.284], [5.526, 3.149, 9.599], [6.054, 6.026, 1.914], [13.974, 9.033, 1.751], [13.425, 1.232, 2.822], [0.802, 3.974, 7.138], [11.766, 2.903, 6.021], [9.612, 3.332, 1.202], [1.353, 6.873, 9.803], [4.977, 13.724, 3.929], [1.887, 1.014, 2.141], [3.943, 9.462, 10.091], [9.659, 4.75, 5.146], [14.098, 6.642, 0.064], [7.861, 3.988, 7.358], [10.42, 3.413, 8.575], [1.496, 6.485, 3.262], [5.563, 7.44, 11.577], [11.86, 9.832, 9.772], [9.705, 0.463, 1.203], [11.634, 12.242, 8.118], [2.339, 7.132, 13.367], [7.748, 12.938, 3.779], [12.904, 2.549, 13.414]], "Si": [[7.872, 10.812, 11.755], [6.928, 9.113, 13.056], [8.042, 11.403, 5.908], [11.344, 13.842, 10.157], [9.105, 9.393, 5.242], [3.538, 2.791, 13.0], [7.673, 10.7, 9.451], [4.043, 11.595, 5.153], [7.942, 8.512, 8.628], [11.108, 9.71, 4.018], [8.564, 3.05, 3.571], [12.251, 10.624, 0.565], [2.671, 10.401, 3.657], [6.702, 2.181, 11.679], [9.167, 14.244, 13.137], [2.671, 12.785, 6.608], [7.855, 14.299, 8.406], [5.162, 1.148, 5.835], [5.639, 13.738, 9.148], [8.983, 1.721, 11.76], [5.739, 2.946, 13.666]], "Te": [[8.734, 8.229, 0.233], [1.8, 12.811, 0.984], [11.665, 7.585, 2.76], [2.469, 8.347, 5.139], [1.765, 3.305, 0.267], [3.319, 0.341, 12.484], [3.523, 11.042, 12.429], [12.284, 7.201, 12.381], [14.174, 8.405, 8.064], [10.971, 0.15, 5.413], [13.561, 0.52, 10.678], [13.254, 5.757, 5.903], [14.308, 10.383, 11.555], [2.182, 1.571, 8.769], [1.037, 13.841, 4.973], [6.011, 8.09, 6.941], [10.532, 3.645, 12.264], [10.145, 8.369, 7.383], [6.438, 9.604, 3.144], [12.456, 3.74, 1.738], [3.512, 4.389, 11.075], [2.113, 3.786, 4.23], [14.066, 4.54, 9.9], [2.935, 5.737, 7.711], [8.017, 6.7, 10.326], [13.002, 10.411, 5.433], [5.79, 1.568, 1.389], [6.936, 5.125, 13.831], [10.631, 11.498, 2.272], [1.333, 11.906, 8.527], [6.216, 12.484, 0.637]]}}, "structure_relaxed_by_dft": {"cubic_cell_side_angstrom": 14.381, "positions_angstrom": {"Ge": [[10.847, 12.904, 12.145], [5.459, 11.335, 8.825], [0.316, 11.552, 3.433], [5.709, 14.346, 11.48], [3.427, 6.876, 1.549], [0.565, 12.763, 12.355], [10.984, 9.126, 13.452], [12.794, 12.711, 13.579], [4.007, 9.273, 2.011], [7.203, 12.866, 12.766], [8.624, 1.063, 4.725], [1.575, 9.616, 13.749], [0.066, 14.155, 7.877], [6.205, 3.55, 3.012], [10.168, 10.609, 11.69], [5.819, 10.724, 6.468], [7.289, 1.562, 6.669], [5.166, 10.096, 14.303], [9.477, 1.132, 9.576], [8.893, 12.221, 7.972], [3.929, 0.125, 7.637], [7.562, 7.599, 4.566], [12.292, 0.447, 0.305], [12.326, 6.257, 8.915]], "Sb": [[4.739, 3.65, 5.28], [5.575, 2.977, 9.491], [5.991, 6.026, 1.982], [14.03, 9.16, 1.662], [13.495, 0.867, 2.604], [0.854, 3.843, 7.285], [11.568, 3.281, 6.102], [9.919, 3.487, 1.366], [1.559, 6.907, 9.805], [4.983, 13.682, 3.932], [1.929, 0.856, 1.748], [4.109, 9.296, 9.956], [9.505, 5.085, 5.068], [14.15, 6.608, 0.164], [7.605, 4.165, 7.454], [10.196, 3.566, 8.652], [1.475, 6.423, 3.384], [5.68, 7.314, 11.587], [11.729, 9.95, 9.649], [9.777, 0.579, 1.19], [11.59, 12.378, 8.08], [2.407, 7.002, 13.41], [7.806, 13.043, 3.796], [12.794, 2.534, 12.978]], "Si": [[7.824, 10.754, 11.765], [6.971, 9.023, 13.088], [8.064, 11.409, 5.854], [11.25, 14.0, 10.078], [9.173, 9.398, 5.221], [3.542, 2.779, 12.946], [7.645, 10.727, 9.453], [4.01, 11.542, 5.139], [7.958, 8.541, 8.649], [11.154, 9.696, 3.942], [8.553, 3.208, 3.584], [12.288, 10.667, 0.431], [2.551, 10.325, 3.704], [6.642, 2.151, 11.694], [9.142, 14.252, 13.154], [2.69, 12.696, 6.674], [7.756, 14.327, 8.379], [5.085, 1.13, 5.831], [5.595, 13.729, 9.181], [8.886, 1.734, 11.786], [5.712, 2.97, 13.684]], "Te": [[8.838, 8.218, 0.247], [1.651, 12.54, 0.639], [11.738, 7.57, 2.722], [2.645, 8.239, 5.211], [1.534, 3.101, 0.048], [3.367, 0.317, 12.48], [3.619, 10.916, 12.25], [12.328, 7.064, 12.437], [14.161, 8.215, 7.969], [11.065, 0.573, 5.409], [13.281, 1.053, 10.487], [13.291, 6.038, 6.323], [14.294, 10.131, 11.664], [2.072, 1.449, 8.825], [1.066, 13.948, 5.178], [6.067, 8.073, 6.919], [10.303, 3.755, 12.313], [10.178, 8.382, 7.393], [6.471, 9.588, 3.061], [12.61, 3.56, 2.446], [3.505, 4.285, 10.955], [2.043, 3.722, 4.279], [14.224, 4.588, 10.03], [3.01, 5.67, 7.674], [8.192, 6.729, 10.351], [13.056, 10.377, 5.413], [5.827, 1.515, 1.363], [6.994, 5.113, 13.915], [10.699, 11.539, 2.22], [1.312, 11.773, 8.554], [6.159, 12.357, 0.669]]}}, "run_times": ["melt and quench on a learned NEP in LAMMPS, and an anneal on PET-MAD-S 1.6, 6 runs (100 atoms): 1,052 to 1,290 s each on 4 vCPUs (AMD EPYC).", "r²SCAN+rVV10 relaxation in VASP, 6 runs (100 atoms): 471 to 978 s each on 16 vCPUs (AMD EPYC, Intel Xeon).", "r²SCAN response to a field in VASP, with no result, 3 runs: 76 to 8,834 s each on 16 vCPUs (AMD EPYC, Intel Xeon).", "r²SCAN+rVV10 elastic constants in VASP, 6 runs (100 atoms): 740 to 1,308 s each on 16 vCPUs (AMD EPYC, Intel Xeon).", "HSE06 levels in VASP, 4 runs (100 atoms): 150 to 231 s each on 16 vCPUs (Intel Xeon).", "r²SCAN optical spectrum in VASP, 4 runs (100 atoms): 535 to 724 s each on 16 vCPUs (AMD EPYC, Intel Xeon).", "r²SCAN response to a field in VASP (100 atoms): 1,565 s on 16 vCPUs (Intel Xeon).", "r²SCAN+rVV10 force constants in VASP (100 atoms): 1,070 s on 16 vCPUs (AMD EPYC)."]}